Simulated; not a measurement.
{"formula": "MnPd6Ag3", "space_group": "P2_1/m", "property": "relaxed structure and formation energy", "method": {"name": "r²SCAN", "program": "dft", "known_error": "On magnetic metals in our tests, it missed measured formation enthalpies by 0.08 eV per atom and volumes by 2% on average. Its competing phases and elements may have used any of our builds. Put on one zero, their energies agreed within 0.13 meV per atom in nine of ten, but about one magnetic run in fifty ended in another state."}, "notes": ["A learned potential took the relaxation's first steps, and DFT finished it. No distortion of lower symmetry was looked for, except any that an order of spins or orbitals brings, so the crystal may be unstable against one.", "The hull is built from a list of measured and predicted phases of these elements, in the same method. Most of those were relaxed by a learned potential and then loosely by DFT, which in a few left the potential's cell as it was.", "In our tests the cohesive energies of 22 transition metals missed by 0.4 eV per atom on average, and a compound carries its elements' errors in proportion.", "The states at the Fermi level are averaged over about 0.1 eV.", "A label such as Pd1 counts that element's sites, in the structure's order.", "The formation energy is relative to antiferromagnetic δ-Mn (lower in r²SCAN than its usual form), fcc Pd (ferromagnetic in r²SCAN, unlike the real metal; the moments lower that metal by about 10 meV per Pd atom) and fcc Ag.", "Our list of phases has no other structure of this formula, so none was compared.", "r²SCAN can give a metal moments that are too large, or that the real one lacks, and can choose the wrong order."], "structure": {"cell": {"a": 7.433, "b": 4.594, "c": 9.829, "beta": 111.5}, "sites": [["Mn", "2e", 0.1152, 0.25, 0.0773], ["Pd", "2e", 0.1098, 0.25, 0.5705], ["Pd", "2e", 0.3002, 0.25, 0.365], ["Pd", "2e", 0.4956, 0.25, 0.1697], ["Pd", "2e", 0.5132, 0.25, 0.6743], ["Pd", "2e", 0.7228, 0.25, 0.9753], ["Pd", "2e", 0.9169, 0.25, 0.7823], ["Ag", "2e", 0.3171, 0.25, 0.8711], ["Ag", "2e", 0.7028, 0.25, 0.4743], ["Ag", "2e", 0.9031, 0.25, 0.2735]], "relaxed_in": "r²SCAN", "before_relaxation": {"source": "a calculated one from the Alexandria database", "space_group": "P2_1/m", "cell": {"a": 7.499, "b": 4.642, "c": 9.909, "beta": 111.55}, "sites": [["Mn", "2e", 0.1163, 0.25, 0.078], ["Pd", "2e", 0.1097, 0.25, 0.5704], ["Pd", "2e", 0.3005, 0.25, 0.3645], ["Pd", "2e", 0.4951, 0.25, 0.1697], ["Pd", "2e", 0.513, 0.25, 0.6739], ["Pd", "2e", 0.7251, 0.25, 0.9747], ["Pd", "2e", 0.9177, 0.25, 0.7841], ["Ag", "2e", 0.3174, 0.25, 0.8717], ["Ag", "2e", 0.7036, 0.25, 0.4746], ["Ag", "2e", 0.9035, 0.25, 0.2729]]}}, "values": {"formation_energy_eV_per_atom": -0.146, "energy_above_hull_meV_per_atom": 46, "cohesive_energy_eV_per_atom": 3.79, "band_gap_eV": 0.0, "states_at_fermi_level_per_eV_per_atom": 0.39, "unenhanced_sommerfeld_coefficient_mJ_per_K2_per_mol_of_atoms": 0.91, "density_g_per_cm3": 10.81, "volume_Å3_per_atom": 15.62, "magnetic_order": "antiferromagnetic", "kind_of_order_is_decided_in_this_method": true, "net_moment_μB_per_formula_unit": 0.0, "dimensions_of_bonding": 3, "is_polar": false, "nearest_neighbours_Å": {"Mn–Pd": 2.63, "Pd–Ag": 2.74, "Pd–Pd": 2.77}, "neighbours": {"Mn": "8 Pd at 2.63 to 2.74 Å, 2 Ag at 2.90 and 2.93 Å and 2 Mn at 2.93 Å [anticuboctahedron]", "Pd1": "7 Ag at 2.76 to 2.82 Å and 5 Pd (1 at 2.79, 3 at 2.86 and 1 at 2.93 Å) [anticuboctahedron]", "Pd2": "1 Mn at 2.65 Å, 4 Ag (1 at 2.75, 1 at 2.78 and 2 at 2.79 Å) and 7 Pd at 2.78 to 2.87 Å [anticuboctahedron]", "Pd3": "1 Mn at 2.63 Å, 5 Ag (1 at 2.74, 2 at 2.79 and 2 at 2.82 Å) and 6 Pd at 2.78 to 2.98 Å [anticuboctahedron]", "Pd4": "8 Pd (4 at 2.78, 3 at 2.79 and 1 at 2.87 Å) and 4 Ag (1 at 2.81, 1 at 2.82 and 2 at 2.88 Å) [anticuboctahedron]", "Pd5 and Pd6": "3 Mn at 2.71 to 2.74 Å, 4 Ag at 2.74 to 2.86 Å and 5 Pd at 2.77 to 2.98 Å [anticuboctahedron]", "Ag1": "9 Pd at 2.74 to 2.82 Å, 2 Ag at 2.88 Å and 1 Mn at 2.93 Å [anticuboctahedron]", "Ag2": "11 Pd at 2.78 to 2.88 Å and 1 Ag at 2.87 Å [anticuboctahedron]", "Ag3": "8 Pd at 2.74 to 2.82 Å, 3 Ag (1 at 2.87 and 2 at 2.88 Å) and 1 Mn at 2.90 Å [anticuboctahedron]"}, "lowest_mixture_of_other_formulas": [{"formula": "PdAg", "space_group": "R-3m", "share_of_atoms": 0.6, "formation_energy_eV_per_atom": -0.076, "structure_is_from": "the Materials Project"}, {"formula": "MnPd3", "space_group": "I4/mmm", "share_of_atoms": 0.4, "formation_energy_eV_per_atom": -0.364, "structure_is_from": "the Materials Project"}], "energy_above_that_mixture_meV_per_atom": 46}, "run_times": {"relaxation_and_ground_state": ["The learned potential PET-OMat, first guess at the structure, which DFT may not use (20 atoms): 11 s on 4 vCPUs (AMD EPYC).", "r²SCAN single point (20 atoms, 36 k-points, spin-polarised): 61 s on 4 vCPUs (Intel Xeon).", "r²SCAN single point, 14 runs (spin-polarised): from 37 s (20 atoms, 288 k-points) to 2.6 min (40 atoms, 72 k-points, light settings) on 16 vCPUs, summing to 20 min.", "r²SCAN relaxation, 4 runs (20 atoms, spin-polarised): from 67 s (120 k-points, 5 steps) to 2.8 min (288 k-points, 4 steps) on 16 vCPUs (Intel Xeon), summing to 7.2 min.", "r²SCAN single point with band energies (20 atoms, 288 k-points, bands at 234 k-points, spin-polarised): 5.8 min on 16 vCPUs (Intel Xeon).", "Together these used 8.8 vCPU-hours."]}}